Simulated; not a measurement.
{"material": "amorphous SiO₂/largely crystalline HfO₂ with an oxide layer of 50% Ca and 50% Mg", "family": "dipole layers between amorphous silica and largely crystalline hafnia", "design": {"dopant": "Mg", "codopant": "Ca", "share": 50}, "added_cations_1e14_per_cm2": {"Ca": 3.63, "Mg": 3.63}, "method": "Learned potentials made this structure. NEP89 quenched the two films, and PET-MAD relaxed them, and then, with every mass set to 25 u, melted the middle of the stack at 5000 K, held it at 3200 K for 4.5 ps, cooled it to 1400 K in 9 ps and then to 100 K, and relaxed it. r²SCAN at 500 eV (PAW, Γ point, dipole correction) then relaxed it for up to 12 steps, towards 0.12 eV/Å. Atoms tagged 0 stayed where the potentials put them, and those tagged 2 moved as one body. The undoped stacks' and crystalline oxides' values were calculated beforehand in the DFT code, with the same PAW files. A threshold shift is the vacuum step of a blank, which is the same stack with a layer of HfO₂, less this stack's.", "check_against_measurements": "This method missed its check: for six elements, differences between mean shifts were 0.32 V off, where 0.25 was allowed and predicting no change gives 0.44. That supports a large change's direction, and not its size. The other quantities are unchecked. No measured shift was compared for Ca.", "limits": "There is no silicon channel, gate metal or fixed charge, and the layer was put at the interface by hand. The potentials have no explicit long-range electrostatics. PET-MAD's energies favour large dipoles more than r²SCAN's do, so it probably exaggerates differences between layers. The slab's free faces can set its gap. The melt's height is fixed by an assumed volume for each oxide, which the added thickness mostly repeats.", "note": "This is one small glass. Its step scatters from glass to glass by 0.6 to 1.2 V, depending on the layer, so only the mean of many is a prediction. A state's shares are as the DFT code divides it among the atoms, and another division would give other shares.", "zero_of_the_shifts": "The blank only adds HfO₂ to HfO₂, which should shift nothing, yet its vacuum step lies 0.26 ± 0.05 V from that of the stack with no layer, for an unknown cause. So the zero of these shifts is unsure by about that much, and those from the blank were mostly more negative than the measured ones.", "threshold_shift_of_all_cells_V": {"mean": -0.598, "standard_error": 0.076, "cells": 128, "mean_from_the_stack_with_no_layer": -0.333}, "r2SCAN": {"vacuum_step_hafnia_less_silica_eV": -0.127, "slab_gap_eV": 3.815, "highest_filled_state_shares": {"Si": 0.0, "O": 0.94, "Hf": 0.04, "Mg": 0.01, "Ca": 0.01}, "lowest_empty_state_shares": {"Si": 0.18, "O": 0.63, "Hf": 0.01, "Mg": 0.13, "Ca": 0.05}, "threshold_shift_V": -1.382, "largest_force_left_eV_per_angstrom": 0.093, "dopants": {"Ca": {"effective_coordination_number": 3.9, "oxygen_bond_angstrom": 2.308, "share_of_its_oxygens_on_Si": 0.53, "share_of_its_oxygens_on_Hf": 0.53}, "Mg": {"effective_coordination_number": 4.08, "oxygen_bond_angstrom": 1.98, "share_of_its_oxygens_on_Si": 0.64, "share_of_its_oxygens_on_Hf": 0.36}}, "Si_O_Si_bridges": 43, "oxygens_on_one_Si": 10, "O_O_bonds": 0}, "structure_from_the_learned_potentials": {"cell_angstrom": [10.5, 10.5, 29.0], "elements": "Si O O O O O O Si O Si O O Si O Si Si O O O O O O O Si O Si Si Si O Si O O Si O Si O O O Si Si O O O O O O Si Si O O O O O O Si Si O O O O O Si Si O O O O Si O Si O Si O Hf Hf O Hf Hf Hf O O Hf Hf O O Hf Hf O Hf O O O O O O O Hf O Hf Hf O O O Hf O O O O O O Hf O O Hf O O O Hf O O O Hf O O O Hf O Hf O O O O O O O Hf Hf O Hf Hf O O O O O Mg O Ca O O O O Ca Ca O Mg Mg Ca O Mg", "tags": "0001010101010001011001101010100111000001011010011110001100101100101111101222212122212212112121222111122122112211111112222221122111212121122121111111111111111111", "positions_angstrom": [[4.192, 7.309, 6.555], [10.113, 2.678, 7.231], [5.676, 0.878, 5.433], [6.436, 6.974, 12.179], [7.445, 2.252, 6.938], [8.087, 9.117, 16.096], [2.158, 2.069, 6.709], [9.127, 9.828, 15.142], [2.629, 6.923, 6.327], [3.952, 4.112, 12.36], [1.363, 6.406, 8.655], [2.458, 6.883, 11.064], [7.486, 5.762, 8.889], [6.693, 7.176, 8.776], [5.198, 10.013, 6.252], [8.925, 0.255, 9.945], [8.448, 8.192, 6.688], [7.548, 5.286, 10.482], [0.079, 9.018, 15.047], [10.499, 6.681, 6.288], [5.989, 3.708, 5.565], [3.232, 3.772, 10.963], [10.425, 7.325, 10.699], [3.377, 1.341, 7.505], [1.92, 1.411, 11.15], [1.363, 6.176, 7.028], [0.062, 2.164, 14.892], [5.959, 2.256, 6.315], [8.55, 9.832, 13.622], [1.162, 3.162, 7.391], [6.44, 9.789, 7.273], [1.239, 7.048, 16.139], [1.323, 7.472, 9.988], [1.939, 9.085, 9.851], [8.837, 1.728, 7.536], [5.156, 6.067, 6.195], [8.263, 9.516, 9.091], [6.666, 4.734, 7.935], [5.213, 7.354, 9.393], [2.868, 6.978, 12.601], [4.788, 8.552, 5.649], [9.966, 6.427, 14.118], [5.001, 5.962, 10.219], [4.737, 2.256, 7.415], [0.06, 0.221, 9.891], [1.644, 3.34, 8.947], [6.424, 5.077, 6.341], [7.424, 0.128, 12.797], [0.798, 3.012, 16.097], [3.849, 2.85, 13.301], [3.315, 5.474, 13.119], [8.926, 6.031, 8.206], [8.643, 1.626, 9.143], [3.774, 10.405, 6.921], [6.156, 5.62, 11.315], [0.511, 7.446, 14.741], [4.245, 7.67, 8.152], [7.83, 5.786, 5.84], [5.145, 8.546, 10.478], [1.404, 4.589, 6.704], [6.147, 9.642, 12.604], [1.691, 0.22, 9.923], [8.938, 6.659, 6.695], [8.978, 0.225, 6.923], [9.631, 3.21, 14.103], [2.813, 1.052, 9.002], [1.783, 7.598, 13.645], [1.763, 3.146, 10.57], [0.608, 3.835, 11.376], [5.492, 8.321, 12.045], [9.444, 0.963, 15.374], [8.029, 9.513, 7.481], [4.28, 9.546, 19.846], [9.58, 1.493, 23.14], [4.332, 9.326, 22.04], [0.834, 7.887, 23.564], [6.081, 1.491, 23.141], [0.785, 3.017, 18.246], [9.58, 6.742, 23.139], [4.029, 7.53, 16.266], [2.582, 8.21, 21.747], [7.83, 9.329, 22.043], [2.582, 6.739, 23.136], [6.082, 1.895, 17.833], [0.828, 5.446, 23.506], [0.831, 4.076, 22.038], [9.556, 5.816, 19.414], [7.826, 5.449, 23.513], [2.584, 0.347, 19.374], [0.914, 9.49, 19.858], [7.832, 2.641, 23.567], [9.721, 9.71, 17.975], [6.082, 2.962, 21.751], [2.546, 9.373, 17.726], [7.833, 7.89, 23.567], [4.331, 7.887, 23.565], [7.83, 4.079, 22.041], [7.756, 3.525, 16.171], [7.855, 8.46, 18.082], [6.056, 0.519, 19.414], [7.884, 6.925, 19.697], [2.582, 2.959, 21.746], [4.329, 2.638, 23.565], [4.553, 8.324, 18.0], [7.826, 0.2, 23.515], [9.569, 0.24, 21.556], [6.047, 9.694, 17.884], [0.998, 6.828, 19.305], [0.834, 2.638, 23.564], [2.577, 0.235, 21.554], [2.602, 5.554, 19.522], [6.263, 7.173, 17.872], [4.267, 4.297, 19.923], [4.401, 3.051, 18.109], [7.772, 1.628, 19.689], [9.48, 7.165, 17.762], [2.515, 1.758, 17.779], [0.832, 9.326, 22.039], [9.58, 8.214, 21.751], [6.077, 0.239, 21.555], [0.828, 0.197, 23.508], [4.331, 4.077, 22.038], [2.578, 5.485, 21.554], [7.838, 9.606, 19.829], [9.546, 1.984, 17.998], [6.082, 6.739, 23.14], [6.075, 5.488, 21.553], [6.141, 5.805, 19.424], [4.18, 3.14, 16.037], [4.175, 6.813, 19.299], [4.332, 0.196, 23.511], [0.855, 4.31, 19.917], [6.082, 8.212, 21.752], [5.978, 4.424, 18.028], [9.569, 5.489, 21.554], [7.754, 3.125, 18.138], [9.54, 0.557, 19.468], [9.581, 2.963, 21.751], [2.582, 1.49, 23.138], [0.702, 8.362, 18.044], [4.331, 5.445, 23.51], [2.574, 4.461, 17.849], [7.842, 4.403, 19.845], [4.278, 1.573, 19.585], [3.703, 0.566, 14.655], [2.706, 1.296, 13.036], [5.571, 4.423, 12.194], [2.936, 9.116, 15.243], [9.666, 4.468, 17.956], [6.815, 1.4, 13.626], [0.872, 1.552, 19.689], [8.169, 0.402, 11.369], [9.431, 4.956, 15.805], [3.275, 5.463, 15.899], [4.107, 8.024, 12.853], [8.022, 2.355, 14.757], [5.055, 1.961, 14.618], [9.87, 5.549, 11.9], [1.276, 1.38, 14.247], [2.619, 1.901, 15.805]]}, "structure_after_r2SCAN": {"cell_angstrom": [10.5, 10.5, 29.0], "elements": "Si O O O O O O Si O Si O O Si O Si Si O O O O O O O Si O Si Si Si O Si O O Si O Si O O O Si Si O O O O O O Si Si O O O O O O Si Si O O O O O Si Si O O O O Si O Si O Si O Hf Hf O Hf Hf Hf O O Hf Hf O O Hf Hf O Hf O O O O O O O Hf O Hf Hf O O O Hf O O O O O O Hf O O Hf O O O Hf O O O Hf O O O Hf O Hf O O O O O O O Hf Hf O Hf Hf O O O O O Mg O Ca O O O O Ca Ca O Mg Mg Ca O Mg", "tags": "0001010101010001011001101010100111000001011010011110001100101100101111101222212122212212112121222111122122112211111112222221122111212121122121111111111111111111", "positions_angstrom": [[4.192, 7.309, 6.555], [10.113, 2.678, 7.231], [5.676, 0.878, 5.433], [6.485, 6.843, 12.154], [7.445, 2.252, 6.938], [8.262, 8.734, 15.997], [2.158, 2.069, 6.709], [9.286, 9.504, 15.074], [2.629, 6.923, 6.327], [4.07, 3.898, 12.27], [1.363, 6.406, 8.655], [2.559, 6.802, 10.993], [7.486, 5.762, 8.889], [6.693, 7.176, 8.776], [5.198, 10.013, 6.252], [8.966, 0.242, 9.925], [8.448, 8.192, 6.688], [7.588, 5.225, 10.437], [0.239, 8.716, 14.976], [10.499, 6.681, 6.288], [5.989, 3.708, 5.565], [3.345, 3.596, 10.868], [10.498, 7.292, 10.752], [3.377, 1.341, 7.505], [1.919, 1.34, 11.137], [1.363, 6.176, 7.028], [0.233, 1.806, 14.818], [5.959, 2.256, 6.315], [8.695, 9.57, 13.549], [1.162, 3.162, 7.391], [6.44, 9.789, 7.273], [1.437, 6.713, 16.045], [1.373, 7.436, 10.009], [1.976, 9.058, 9.878], [8.837, 1.728, 7.536], [5.156, 6.067, 6.195], [8.263, 9.516, 9.091], [6.666, 4.734, 7.935], [5.213, 7.354, 9.393], [2.978, 6.779, 12.534], [4.788, 8.552, 5.649], [10.09, 6.139, 14.091], [5.036, 5.924, 10.183], [4.737, 2.256, 7.415], [0.091, 0.206, 9.759], [1.644, 3.34, 8.947], [6.424, 5.077, 6.341], [7.574, -0.07, 12.79], [0.993, 2.638, 16.018], [3.993, 2.615, 13.189], [3.442, 5.268, 13.003], [8.926, 6.031, 8.206], [8.643, 1.626, 9.143], [3.774, 10.405, 6.921], [6.19, 5.518, 11.262], [0.656, 7.15, 14.692], [4.245, 7.67, 8.152], [7.83, 5.786, 5.84], [5.156, 8.506, 10.508], [1.404, 4.589, 6.704], [6.268, 9.489, 12.595], [1.707, 0.184, 9.907], [8.938, 6.659, 6.695], [8.978, 0.225, 6.923], [9.817, 2.868, 14.044], [2.813, 1.052, 9.002], [1.875, 7.338, 13.562], [1.82, 3.071, 10.56], [0.735, 3.819, 11.399], [5.56, 8.196, 12.056], [9.603, 0.63, 15.329], [8.029, 9.513, 7.481], [4.5, 9.088, 19.736], [9.799, 1.013, 23.042], [4.552, 8.846, 21.941], [1.053, 7.407, 23.465], [6.3, 1.011, 23.042], [1.002, 2.582, 18.178], [9.799, 6.262, 23.041], [4.256, 7.167, 16.132], [2.801, 7.729, 21.648], [8.049, 8.849, 21.944], [2.801, 6.259, 23.038], [6.3, 1.476, 17.742], [1.047, 4.966, 23.407], [1.05, 3.595, 21.939], [9.784, 5.391, 19.339], [8.045, 4.969, 23.414], [2.802, -0.1, 19.279], [1.129, 9.032, 19.762], [8.051, 2.161, 23.468], [9.943, 9.293, 17.869], [6.301, 2.481, 21.652], [2.756, 8.95, 17.621], [8.052, 7.41, 23.468], [4.55, 7.407, 23.467], [8.049, 3.599, 21.942], [7.991, 3.234, 16.152], [8.066, 8.028, 17.976], [6.27, 0.075, 19.321], [8.102, 6.484, 19.594], [2.8, 2.479, 21.647], [4.548, 2.158, 23.466], [4.776, 7.892, 17.898], [8.046, -0.28, 23.416], [9.788, -0.24, 21.457], [6.258, 9.269, 17.779], [1.215, 6.38, 19.201], [1.053, 2.157, 23.466], [2.796, -0.245, 21.456], [2.816, 5.107, 19.44], [6.478, 6.745, 17.777], [4.461, 3.829, 19.822], [4.614, 2.62, 18.033], [7.98, 1.182, 19.608], [9.696, 6.737, 17.654], [2.73, 1.329, 17.679], [1.051, 8.845, 21.94], [9.799, 7.734, 21.653], [6.296, -0.242, 21.456], [1.047, -0.284, 23.409], [4.55, 3.596, 21.939], [2.797, 5.005, 21.455], [8.058, 9.157, 19.723], [9.758, 1.562, 17.928], [6.301, 6.259, 23.041], [6.294, 5.008, 21.455], [6.354, 5.374, 19.336], [4.362, 2.784, 15.948], [4.381, 6.356, 19.161], [4.551, -0.284, 23.412], [1.09, 3.851, 19.832], [6.301, 7.732, 21.653], [6.169, 4.006, 17.947], [9.788, 5.009, 21.456], [7.972, 2.706, 18.08], [9.753, 0.116, 19.381], [9.8, 2.483, 21.653], [2.8, 1.01, 23.039], [0.916, 7.94, 17.967], [4.55, 4.965, 23.411], [2.772, 4.043, 17.749], [8.056, 3.966, 19.753], [4.487, 1.121, 19.484], [3.879, 0.264, 14.523], [2.864, 1.033, 12.958], [5.669, 4.251, 12.07], [3.142, 8.792, 15.187], [9.916, 4.044, 17.9], [6.974, 1.187, 13.626], [1.097, 1.1, 19.598], [8.286, 0.329, 11.378], [9.699, 4.619, 15.786], [3.525, 5.083, 15.86], [4.183, 7.853, 12.852], [8.212, 2.069, 14.752], [5.21, 1.676, 14.52], [9.912, 5.476, 11.883], [1.426, 1.005, 14.158], [2.79, 1.55, 15.723]]}, "run_times": ["melt and quench of 2 cells with the learned potential PET-MAD, 64 runs (160 atoms): 2,110 to 10,808 s each on 4 vCPUs (AMD EPYC, Intel Xeon).", "r²SCAN relaxation, 128 runs (160 atoms): 82 to 822 s each on 16 vCPUs (AMD EPYC, Intel Xeon).", "HSE06 single point, 4 runs (160 atoms): 378 to 899 s each on 16 vCPUs (AMD EPYC, Intel Xeon)."]}